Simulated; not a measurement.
{"formula": "Sr3S2I2", "space_group": "C2/m", "property": "band gap", "method": {"name": "HSE06, without phonons or spin–orbit coupling, but for the values that name the coupling", "program": "dft", "known_error": "In our tests on 150 semiconductors to which it gave 1 to 4 eV, HSE06 missed the measured gap by 0.3 eV on average, and was up to about 1 eV too narrow in ionic ones."}, "notes": ["The change that spin–orbit coupling makes to the gap is from HSE06 made self-consistent with it.", "In our tests on 16 gaps under 4 eV, HSE06 with the coupling was 0.2 eV narrower than measured on average, and it can be 1 eV narrower in an ionic crystal.", "Coordinates of k are in the reciprocal axes of the conventional cell."], "structure": {"cell": {"a": 14.441, "b": 4.281, "c": 8.089, "beta": 97.75}, "sites": [["Sr", "2a", 0, 0, 0], ["Sr", "4i", 0.234, 0, 0.7757], ["S", "4i", 0.3691, 0, 0.0828], ["I", "4i", 0.1226, 0, 0.3832]], "relaxed_in": "r²SCAN+rVV10", "starting_structure": "a calculated one from the Alexandria database"}, "values": {"band_gap_eV": 3.95, "gap_type": "indirect", "valence_top_at": "Γ", "conduction_bottom_at": "zone-boundary point k = (1, 0, 0)", "least_direct_gap_eV": 4.24, "least_direct_gap_at": "zone-boundary point k = (1, 0, 0)", "band_gap_with_spin_orbit_eV": 3.84, "least_direct_gap_with_spin_orbit_eV": 4.1}, "ground_state": {"method": "r²SCAN+rVV10", "program": "dft", "energy_above_hull_meV_per_atom": 64, "band_gap_eV": 3.35, "band_gap_with_spin_orbit_eV": 3.26, "magnetic_order": "none"}, "run_times": {"this_property": ["HSE06 single point with band energies (7 atoms, 30 k-points, bands at 5 k-points): 14 s on 16 vCPUs (Intel Xeon).", "HSE06 single point (7 atoms, 16 k-points): 8 s on 16 vCPUs (Intel Xeon).", "HSE06+SOC single point (7 atoms, 16 k-points): 44 s on 16 vCPUs (Intel Xeon).", "Together these used 18 vCPU-minutes."]}}